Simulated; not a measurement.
{"formula": "C12H10Cl2CsN2O4", "space_group": "P-1", "property": "point defect", "of": {"defect": "H vacancy", "site": ["H", "2i", 0.1178, 0.624, 0.3703]}, "method": {"name": "HSE06 supercell at one k-point, with the atoms held where r²SCAN+rVV10 left them after a search in PBEsol, and corrected for its size", "program": "VASP 6.6.1, with our DFT code for the band gap and the permittivities, our DFT code for the step to the valence-band top, and pydefect 0.10.1 for the correction", "known_error": "This sort of defect wasn't checked systematically, but donors' levels deeper than 0.1 eV were 0.3 eV from measured ones on average, and anion vacancies' 0.5 eV. Any check of this hybrid's levels against measurement, here or in the notes, used r²SCAN's step from the supercell's highest filled level to the valence-band top. None was repeated with the hybrid's own step, which is used here. That step is calculated in our DFT code, and is taken to be the same in VASP."}, "notes": ["Only the nearest neighbours are listed, so longer bonds may be left out."], "caution": "Some of these results are doubtful; see the notes after them.", "values": {"host_band_gap_eV": 0.77, "stable_charges": [1, 0], "transition_levels": [{"charges": "+1/0", "above_valence_band_eV": null, "below_conduction_band_eV": null}]}, "structure": {"cell": {"a": 5.947, "b": 10.595, "c": 12.365, "alpha": 108.86, "beta": 92.58, "gamma": 90.78}, "sites": [["Cs", "2i", 0.252, 0.4687, 0.1254], ["C", "2i", 0.2289, 0.0425, 0.9828], ["C", "2i", 0.21, 0.6124, 0.4448], ["C", "2i", 0.2315, 0.9269, 0.879], ["C", "2i", 0.2453, 0.014, 0.0899], ["C", "2i", 0.2417, 0.7995, 0.8825], ["C", "2i", 0.2551, 0.1266, 0.1902], ["C", "2i", 0.2566, 0.8848, 0.0939], ["C", "2i", 0.2579, 0.1625, 0.5456], ["C", "2i", 0.2572, 0.7701, 0.9903], ["C", "2i", 0.2702, 0.8605, 0.1998], ["C", "2i", 0.3885, 0.7226, 0.4922], ["C", "2i", 0.4221, 0.2792, 0.5841], ["O", "2i", 0.1841, 0.3475, 0.8607], ["O", "2i", 0.2158, 0.159, 0.9807], ["O", "2i", 0.275, 0.6546, -0.0076], ["O", "2i", 0.4001, 0.3721, 0.6725], ["N", "2i", 0.2614, 0.2211, 0.2703], ["N", "2i", 0.2791, 0.8421, 0.2872], ["H", "2i", 0.088, 0.6164, 0.5091], ["H", "2i", 0.1178, 0.624, 0.3703], ["H", "2i", 0.1207, 0.1752, 0.6034], ["H", "2i", 0.1917, 0.1493, 0.4585], ["H", "2i", 0.2015, 0.2588, 0.8657], ["H", "2i", 0.2504, 0.3475, 0.7899], ["H", "2i", 0.2836, 0.5138, 0.4195], ["H", "2i", 0.3147, 0.8211, 0.5125], ["H", "2i", 0.3474, 0.0718, 0.5418], ["H", "2i", 0.4664, 0.7203, 0.5736], ["Cl", "2i", 0.2265, 0.9627, 0.7536], ["Cl", "2i", 0.2422, 0.6634, 0.7618]], "relaxed_in": "r²SCAN+rVV10", "starting_structure": "a measured one from the Crystallography Open Database"}, "ground_state": {"method": "r²SCAN+rVV10", "program": "our DFT code", "energy_above_hull_meV_per_atom": 339, "magnetic_order": "none"}, "notes_on_the_results": {"notes": ["Charges from +3 to −3 were calculated, in a supercell of 124 atoms whose images lie 11.9 Å apart. There, at one mean-value k-point, away from Γ, VASP relaxed 15 defect structures with PBEsol, and then, with r²SCAN+rVV10, the best at each charge that the defect held. A relaxation stops, often at its first step in the second functional, once it is predicted to gain under 4 meV more in the first or 8 meV in the second, and that gain is counted. One that runs out of steps may have up to 50 meV left. The size correction (after Kumagai and Oba) uses a static permittivity of 3.8 to 6.5 by axis, from our DFT code's perturbation theory with r²SCAN. That functional gives this crystal a direct gap of only 0.53 eV, so the permittivity is a rough one, from a coarse k-mesh that avoids the points of high symmetry. Of the two sites on which it settled, it is on the one that is lowest in PBEsol at a charge of +1. Its other charges were started only there, and on another site its levels may differ. Of the ten sites that H has, only three were calculated.", "VASP then ran HSE06 on two of the defect's structures and on the perfect cell, with the atoms held. Those are the states that were stable in r²SCAN or might become so, and the hybrid hasn't tested any other charge. The valence-band top is the perfect cell's highest level, moved by HSE06's own step from its k-point to the true top, and the gap of 0.8 eV is HSE06's by our DFT code. The step from the perfect cell's highest filled level to the valence-band top is 0.12 eV, by two HSE06 runs in our DFT code on r²SCAN+rVV10's structures: the perfect supercell at its one k-point, and the crystal's own cell on a k-mesh. Having only one k-point shifts that level, usually downwards through the exact exchange, and counting the step from it cancels that error.", "As the Fermi level rises through the gap, the defect's charge goes from +1 to 0. No negative state was found to be stable in the gap.", "At a charge of +1, one H atom nearby moves 1.3 Å away from the site, and then has 1 N at 1.02 Å. At a charge of 0, with one unpaired electron and 80% of the atoms' spin on one C, its nearest C (at first 1.09 Å away) moves about 0.3 Å outwards.", "It didn't settle on every site, so a lower one may have been missed.", "At one or more charges, the potentials at the distant atoms, on which the correction for the supercell's size is aligned, disagree among themselves. So that correction is unusually uncertain there, and the values that it's likeliest to spoil aren't given.", "The remaining notes are on the crystal's structure and ground state.", "At its size, the gap in r²SCAN+rVV10 is typically 20 to 40% too narrow, by our tests, and can be under half the real one."]}, "run_times": {"this_property": ["Our DFT code, r²SCAN single point, 2 runs (62 atoms): 10 s (16 k-points) and 26 s (60 k-points) on 16 vCPUs (AMD EPYC).", "Our DFT code, r²SCAN single point with band energies, 2 runs (62 atoms, 36 k-points): 38 s (bands at 58 k-points) and 1.7 min (bands at 112 k-points) on 16 vCPUs.", "Our DFT code, HSE06 single point with band energies (62 atoms, 12 k-points, bands at 3 k-points): 3.9 min on 32 vCPUs (Intel Xeon).", "Our DFT code, r²SCAN single point with band energies (62 atoms, 30 k-points, bands at 4 k-points): 26 s on 16 vCPUs (Intel Xeon).", "Our DFT code, r²SCAN DFPT permittivity and Born charges with their ground state (62 atoms, 12 k-points): 6.7 min on 16 vCPUs (AMD EPYC).", "Our DFT code, r²SCAN DFPT Γ-point phonons with their ground state (62 atoms, 12 k-points): 5.0 min on 16 vCPUs (Intel Xeon).", "pydefect, finite-size charge corrections, 14 runs: 2 to 4 s each on 4 vCPUs, summing to 30 s.", "Our DFT code, HSE06 single point of the perfect supercell for the step to the valence-band top (124 atoms, 1 k-point): 83 s on 16 vCPUs (Intel Xeon).", "Our DFT code, HSE06 single point with band edges for the step to the valence-band top (62 atoms, 45 k-points): 4.0 min on 16 vCPUs (Intel Xeon).", "Its runs, timed or not, include those on the perfect crystal, and the semilocal search for the defect's structures."]}}